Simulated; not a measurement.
{"property": "adsorption energy", "adsorbate": "SiMe2Cl2", "adsorbate_name": "dichlorodimethylsilane", "adsorbate_formula": "C2H6Cl2Si", "surface": "bare monoclinic ZrO₂(-111)", "series": ["Adsorption of the methylchlorosilanes on bare monoclinic ZrO₂(-111), changing the number of Cl", "Adsorption of SiMe2Cl2 on bare oxides, changing the oxide"], "definition": "The energy of the slab with one adsorbate, less those of the relaxed clean slab and the free adsorbate, so that a negative one means binding. It has no zero-point, thermal or spin–orbit term.", "method": "Plane-wave PAW DFT, with a dipole correction and Gaussian smearing of 0.01 eV, extrapolated to none. r²SCAN+rVV10 relaxed the slabs at a cutoff of 570 eV with the Γ point. rev-vdW-DF2, RPBE-D3, HSE06-D3 and ωB97M-V are self-consistent single points on those structures, at 510 eV (570 for ωB97M-V). D3 is the dftd3 library's, with zero damping for RPBE and Becke–Johnson damping for HSE06. The free adsorbate is in a box, at Γ, relaxed from a conformer that the learned potential OrbMol chose. The DFT code's cutoffs are the middle of a smooth edge, and its single points have its search for lower electronic states. The slab's runs have no spin, and that with the adsorbate was tested for a magnetic state.", "slab": "The slab was cut from the bulk crystal, with 3 trilayers, of which the lowest is held. Its back is bare and relaxed. Its cell has 72 O and 36 Zr, and one adsorbate on one side, which is 0.75 per nm².", "search": "The learned potential PET-MAD with D3 and another learned potential proposed poses from 240 starts and 48 further moves. DFT took a few steps in 13 trials, and went on to relax 8. The search was for the whole molecule, and didn't look for its reactions, whose products may lie much lower. Starts were put in contact, so a barrier may lie between the gas and a structure here.", "known_errors": "Against 25 measured energies of small molecules on bare MgO, TiO₂ and ZnO, r²SCAN+rVV10 passed our check. It missed them by 0.12 eV on average (20% of their mean), always binding too strongly, and changes between like cases by 0.08 eV (23%). The other methods' errors in the energies were 9% in rev-vdW-DF2, 17% in RPBE-D3, 24% in HSE06-D3 and 19% in ωB97M-V. None of those adsorbates had Cl or Si, so this case counts as unchecked. In 76 adsorptions of molecules on silicon and, less often, its oxide and nitride, mostly weak ones, the mean differences from our values corrected to CCSD(T) were 8% (0.05 eV) for r²SCAN+rVV10, 10% for rev-vdW-DF2, 12% for ωB97M-V, 15% for RPBE-D3 and 17% for HSE06-D3. In 70 random cases, two searches that were at least as thorough as this one differed by over 0.05 eV in five (by up to 1.2 eV, or about 50%), and in a sixth only one of them found a minimum with the molecule whole. So a lower structure is missed in a few per cent or more. In 25 cases, 1.3 to 2 times the area moved the energy by 0.02 eV on average (1%), and 0.19 at most. In 27 cases on nine crystalline faces, a slab half as thick again moved it by 0.01 eV on average (1%) and 0.08 at most, but on rutile TiO₂(110) the thickness moved it by up to 0.3 eV (12%).", "adsorption_energy_eV": {"r²SCAN+rVV10": -0.87, "rev-vdW-DF2": -0.68, "RPBE-D3": -0.63, "HSE06-D3": -1.03, "ωB97M-V": -0.95}, "agreement": "The 5 functionals agree on the sign. They span 0.40 eV, or 46% of r²SCAN+rVV10's value.", "lower_product_from_another_start": {"about": "So in r²SCAN+rVV10 the whole adsorbate is at best metastable. The barrier to this wasn't calculated and may be high, and other products may lie lower.", "binding": "It is split into C2H6ClSi (bonded to the surface's O and Zr) and Cl (bonded to the surface's Zr). Within the adsorbate 1 Si–Cl bond opened.", "energy_from_the_same_zero_eV": {"r²SCAN+rVV10": -2.79, "rev-vdW-DF2": -2.39, "RPBE-D3": -2.11, "HSE06-D3": -3.0, "ωB97M-V": -2.99}}, "log10_of_the_desorption_rate_per_s": {"about": "Only an estimate, which takes the binding energy for the barrier. Its prefactor of 1e16 per second is assumed, and could be off by two or three powers of ten. Each 0.1 eV of error in the energy is about another, and r²SCAN+rVV10 mostly binds too strongly, so the true rate is probably higher, and may lie outside the range. A reaction may come first.", "150 °C": {"r²SCAN+rVV10": 6, "range_over_the_functionals": [4, 8]}, "300 °C": {"r²SCAN+rVV10": 8, "range_over_the_functionals": [7, 10]}}, "in_r²SCAN+rVV10": {"geometry": {"about": "A bond here is a distance within 0.4 Å of the sum of two covalent radii, or 0.3 Å with H.", "binding": "2 of its Cl are each bonded to 1 Zr of the surface.", "bonds_to_the_surface": {"adsorbate Cl (which had bonds to 1 Si) to surface Zr (which had bonds to 6 O)": {"ang": [2.98, 3.03], "bond_index_ICOBI": [0.19, 0.15]}}, "height_of_its_lowest_Cl_over_the_outermost_O_ang": 1.52, "its_most_changed_bonds_free_and_adsorbed_ang": {"Si–Cl": [[2.058, 2.086], [2.059, 2.075]]}, "largest_move_in_the_slab_but_for_H_ang": {"O": 0.14}, "shortest_distance_to_its_periodic_images_ang": 8.25}, "parts_of_the_energy_eV": {"straining_the_slab": 0.09, "straining_the_adsorbate": 0.09, "joining_the_two_in_those_shapes": -1.05}, "rVV10's_term_within_the_whole_eV": -0.44, "bader_charges_e": {"net_on_the_adsorbate's_atoms": 0.03, "at_its_closest_bonds_before_and_after": {"adsorbate Cl (which had bonds to 1 Si)": [-0.79, -0.78], "surface Zr (which had bonds to 6 O)": [2.65, 2.65]}}, "dipole_of_the_free_adsorbate_debye": 2.35, "shift_of_the_vacuum_level_on_adsorption_eV": -0.85, "other_relaxed_structures": [{"binding": "1 of its Cl is bonded to 1 Zr of the surface; its Si is bonded to 1 O of the surface. Within the slab 1 Zr–O bond opened.", "closest_bonds": ["adsorbate Cl (which had bonds to 1 Si) to surface Zr (which had bonds to 6 O), 2.62 Å", "adsorbate Si (which had bonds to 2 C and 2 Cl) to surface O (which had bonds to 3 Zr), 1.85 Å"], "energy_from_the_same_zero_eV": -0.56}], "structure": {"about": "In Å, from the slab's nearest atom, with z along the outward normal.", "cell_ang": [[11.97, 0.0, 0.0], [-4.981, 11.115, 0.0], [0.0, 0.0, 30.0]], "adsorbate": ["Si -3.10 -0.91 2.49", "C -1.88 -2.21 2.02", "H -1.31 -2.51 2.90", "H -2.41 -3.10 1.65", "H -1.18 -1.82 1.27", "C -3.50 -0.89 4.29", "H -3.92 -1.85 4.59", "H -4.23 -0.11 4.53", "H -2.60 -0.71 4.88", "Cl -4.93 -1.13 1.52", "Cl -2.42 1.00 2.02"], "nearest_atoms_of_the_slab": ["O 0.00 0.00 0.00", "O -2.70 -1.01 -0.61", "O -0.13 -2.49 -1.14", "O -3.37 -4.60 -0.43", "Zr -2.16 -3.06 -1.17", "Zr -4.64 -0.59 -1.40", "Zr -1.54 0.91 -0.88", "O -6.61 -1.14 -1.07", "O -2.70 2.84 -0.48", "O -6.35 -3.67 0.00", "O -0.92 -4.83 -0.94", "O -5.79 1.21 -1.09", "Zr 1.08 -0.81 -1.45", "O -4.22 -2.60 -1.95"]}}, "orbital_levels_from_the_vacuum_eV": {"about": "A thin slab's edges differ from a thick crystal's, and may be those of either face. An empty level within 1.2 eV of the vacuum is left out.", "r²SCAN+rVV10": {"clean_slab_over_the_whole_zone": {"highest_filled": -6.85, "lowest_empty": -2.74}, "free_adsorbate": {"highest_filled": -7.6}, "with_the_adsorbate_on_the_mesh": {"highest_filled": -6.03, "lowest_empty": -1.86, "shares_of_those_on_the_adsorbate": [0.0, 0.0]}}, "HSE06": {"clean_slab_over_the_whole_zone": {"highest_filled": -7.54, "lowest_empty": -2.34}, "free_adsorbate": {"highest_filled": -8.25}, "with_the_adsorbate_on_the_mesh": {"highest_filled": -6.73, "lowest_empty": -1.47, "shares_of_those_on_the_adsorbate": [0.0, 0.0]}}}, "runs_below": "They are those on the slab with its adsorbate, and any that ran out of memory. The references' had like inputs, and are left out with their warnings. The first steps were stopped after six on purpose, which the DFT code can call a failure.", "run_times": ["relaxations with a learned potential, and not DFT (119 atoms): 34 s on one shared H100.", "search for poses with the learned potential PET-MAD-S 1.6.0 and D3 (119 atoms): 1,128 s on 16 vCPUs (AMD EPYC).", "r²SCAN+rVV10 first steps from several poses in the DFT code, 4 runs (119 atoms): 321 to 1,077 s each on 8 vCPUs (AMD EPYC, Intel Xeon).", "r²SCAN+rVV10 relaxation, 8 runs (119 atoms): 44 to 874 s each on 8 vCPUs (AMD EPYC, Intel Xeon).", "r²SCAN+rVV10 single point, 4 runs (119 atoms): 200 to 912 s each on 8 vCPUs (AMD EPYC, Intel Xeon).", "rev-vdW-DF2 and RPBE single points, 2 runs (119 atoms): 70 to 97 s each on 8 vCPUs (AMD EPYC, Intel Xeon).", "HSE06 single point, 2 runs (119 atoms): 1,275 to 1,306 s each on 8 vCPUs (Intel Xeon).", "run in the DFT code that needed more memory, 2 runs: 1,358 to 2,136 s each on 8 vCPUs (Intel Xeon).", "ωB97M-V single point, 2 runs (119 atoms): 1,020 to 1,061 s each on 16 vCPUs (AMD EPYC)."]}